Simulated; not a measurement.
{"formula": "Na7Al2Sb5", "space_group": "P2_1/m", "property": "band gap under pressure", "method": {"name": "r²SCAN+rVV10, from cells of slightly less and more volume with the shape and atoms relaxed, at 0 K", "program": "dft", "known_error": "In our tests of r²SCAN on nine mostly stiff crystals without moments, the gap's dE/d ln V was on average 1.0 eV from the measured one and its dE/dP 7 meV per GPa, though a soft crystal's error per GPa can be many times that."}, "notes": ["The slopes leave out spin–orbit coupling, which can change them.", "The remaining notes are on the crystal's structure and ground state.", "Without spin–orbit coupling, a narrow gap in r²SCAN+rVV10 of a compound of Sb, Te, Hg or Tl can be too wide as well as too narrow."], "caution": "Some of these results are doubtful; see the notes after them.", "values": {"gap_slope_with_pressure_meV_per_GPa": -25.7, "gap_slope_with_log_volume_eV": 0.76, "least_direct_gap_slope_with_log_volume_eV": 0.53, "hydrostatic_bulk_modulus_GPa": 29.7}, "structure": {"cell": {"a": 7.67, "b": 13.512, "c": 8.141, "beta": 118.08}, "sites": [["Na", "2e", 0.0609, 0.25, 0.2617], ["Na", "2e", 0.2702, 0.25, 0.8582], ["Na", "2e", 0.5995, 0.25, 0.4061], ["Na", "4f", 0.3081, 0.5763, 0.8826], ["Na", "4f", 0.3906, 0.0747, 0.5842], ["Al", "4f", 0.0877, 0.589, 0.1603], ["Sb", "2e", 0.6952, 0.25, 0.8396], ["Sb", "4f", 0.0294, 0.6023, 0.4634], ["Sb", "4f", 0.2776, 0.0796, 0.1517]], "relaxed_in": "r²SCAN+rVV10", "starting_structure": "a calculated one from the Materials Project"}, "ground_state": {"method": "r²SCAN+rVV10", "program": "dft", "energy_above_hull_meV_per_atom": 0, "band_gap_eV": 0.52, "band_gap_with_spin_orbit_eV": 0.51, "magnetic_order": "none"}, "notes_on_the_results": {"notes": ["With 2% less and more volume (steps of 0.02 in ln V), and the shape and atoms relaxed, the pressure changes by +0.62 and −0.57 GPa, which is a bulk modulus of 29.7 GPa. Each 1% of volume changes a by 0.35%, b by 0.33% and c by 0.32%, and the angles too.", "The r²SCAN+rVV10 gap changes by −16 meV when squeezed and by +15 meV when stretched, so dE/d ln V is 0.76 eV and dE/dP is −25.7 meV per GPa.", "The least direct gap changes by −11 meV when squeezed and by +10 meV when stretched, so its dE/d ln V is 0.53 eV and its dE/dP is −17.8 meV per GPa.", "A slope of under 1 eV in the volume is within the method's error, so even its sign is unsure."]}, "run_times": {"this_property": ["r²SCAN+rVV10 relaxation in a fixed cell, 7 runs (28 atoms, 60 k-points): from 32 s (3 steps) to 82 s (5 steps) on 16 vCPUs (AMD EPYC), summing to 5.3 min.", "r²SCAN+rVV10 single point with band energies, 3 runs (28 atoms, 32 k-points, bands at 19 k-points): 16 to 20 s each on 16 vCPUs (AMD EPYC), summing to 53 s.", "Together these used 1.7 vCPU-hours."]}}